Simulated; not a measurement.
{"formula": "Mg4InGa2", "space_group": "P1", "property": "electric field gradients and quadrupole couplings", "method": {"name": "r²SCAN", "program": "dft", "known_error": "In our tests on 74 crystals, 83 quadrupole couplings of various elements lay typically 10% from the measured ones, and within 25% four times in five, though small ones can be far off."}, "notes": ["The gradients are for atoms at rest. Vzz is the tensor's principal value of largest size. A coupling is the size of eQVzz/h, for the isotope's tabulated quadrupole moment Q (Stone, IAEA, INDC(NDS)-0833, 2021). A site's number counts its element's sites in the structure's order.", "Spin–orbit coupling is left out, which can move the gradients at and beside In. In our tests it moved some heavy elements' by next to nothing, and Bi's in Bi₂Se₃ by over half."], "caution": "Some of these results are doubtful; see the notes after them.", "structure": {"cell": {"a": 6.028, "b": 7.352, "c": 7.283, "alpha": 101.94, "beta": 101.72, "gamma": 104.43}, "sites": [["Mg", "1a", 0, 0, 0], ["Mg", "1a", 0.0215, 0.6854, 0.6031], ["Mg", "1a", 0.2892, 0.9641, 0.3512], ["Mg", "1a", 0.4081, 0.5523, 0.2875], ["Mg", "1a", 0.5015, 0.4945, 0.7604], ["Mg", "1a", 0.5579, 0.1731, 0.0484], ["Mg", "1a", 0.7734, 0.9438, 0.3459], ["Mg", "1a", 0.9697, 0.3586, 0.8198], ["In", "1a", 0.5811, 0.9009, 0.6877], ["In", "1a", 0.8787, 0.5843, 0.1611], ["Ga", "1a", 0.1021, 0.2926, 0.4069], ["Ga", "1a", 0.1984, 0.0984, 0.7], ["Ga", "1a", 0.3253, 0.7543, 0.9935], ["Ga", "1a", 0.667, 0.3201, 0.4501]], "relaxed_in": "r²SCAN", "starting_structure": "a calculated one from the Alexandria database"}, "values": {"sites": {"Mg1": {"Vzz_1e21_V_per_m2": 1.22, "asymmetry": 0.46, "isotope": "25Mg", "quadrupole_coupling_size_MHz": 5.86, "highest_NQR_line_MHz": 1.7}, "Mg2": {"Vzz_1e21_V_per_m2": 1.13, "asymmetry": 0.52, "isotope": "25Mg", "quadrupole_coupling_size_MHz": 5.42, "highest_NQR_line_MHz": 1.55}, "Mg3": {"Vzz_1e21_V_per_m2": 0.51, "asymmetry": 0.5, "isotope": "25Mg", "quadrupole_coupling_size_MHz": 2.47, "highest_NQR_line_MHz": 0.709}, "Mg4": {"Vzz_1e21_V_per_m2": 1.24, "asymmetry": 0.73, "isotope": "25Mg", "quadrupole_coupling_size_MHz": 5.95, "highest_NQR_line_MHz": 1.64}, "Mg5": {"Vzz_1e21_V_per_m2": -0.6, "asymmetry": 0.35, "isotope": "25Mg", "quadrupole_coupling_size_MHz": 2.9, "highest_NQR_line_MHz": 0.85}, "Mg6": {"Vzz_1e21_V_per_m2": -0.82, "asymmetry": 0.82, "isotope": "25Mg", "quadrupole_coupling_size_MHz": 3.95, "highest_NQR_line_MHz": 1.08}, "Mg7": {"Vzz_1e21_V_per_m2": 0.73, "asymmetry": 0.87, "isotope": "25Mg", "quadrupole_coupling_size_MHz": 3.53, "highest_NQR_line_MHz": 0.954}, "Mg8": {"Vzz_1e21_V_per_m2": -0.65, "asymmetry": 0.54, "isotope": "25Mg", "quadrupole_coupling_size_MHz": 3.14, "highest_NQR_line_MHz": 0.897}, "In1": {"Vzz_1e21_V_per_m2": -10.2, "asymmetry": 0.58, "isotope": "115In", "quadrupole_coupling_size_MHz": 190, "highest_NQR_line_MHz": 30.8}, "In2": {"Vzz_1e21_V_per_m2": -14.4, "asymmetry": 0.62, "isotope": "115In", "quadrupole_coupling_size_MHz": 270, "highest_NQR_line_MHz": 43.5}, "Ga1": {"Vzz_1e21_V_per_m2": -4.48, "asymmetry": 0.68, "Vzz_axis": "at 15° to its shortest bond (to Mg)", "isotope": "69Ga", "quadrupole_coupling_size_MHz": 18.5, "highest_NQR_line_MHz": 9.94}, "Ga2": {"Vzz_1e21_V_per_m2": -5.88, "asymmetry": 0.36, "Vzz_axis": "at 48° to its shortest bond (to Mg)", "isotope": "69Ga", "quadrupole_coupling_size_MHz": 24.3, "highest_NQR_line_MHz": 12.4}, "Ga3": {"Vzz_1e21_V_per_m2": 6.97, "asymmetry": 0.91, "Vzz_axis": "at 63° to its shortest bond (to Mg)", "isotope": "69Ga", "quadrupole_coupling_size_MHz": 28.8, "highest_NQR_line_MHz": 16.3}, "Ga4": {"Vzz_1e21_V_per_m2": -6.53, "asymmetry": 0.53, "Vzz_axis": "at 84° to its shortest bond (to Ga)", "isotope": "69Ga", "quadrupole_coupling_size_MHz": 27.0, "highest_NQR_line_MHz": 14.1}}}, "ground_state": {"method": "r²SCAN", "program": "dft", "energy_above_hull_meV_per_atom": 77, "magnetic_order": "none"}, "notes_on_the_results": {"notes": ["At Ga1, a coarser mesh of k-points changes the gradient by 6%.", "By Löwdin's projections, Ga2's p orbital along the axis of Vzz holds 1.27 electrons, and the two across it 0.91 each on average; Ga3's p orbital along the axis of Vzz holds 0.81 electrons, and the two across it 1.16 each on average; Ga4's p orbital along the axis of Vzz holds 1.27 electrons, and the two across it 0.89 each on average. These counts move charge from anions to cations, so they compare only between sites with like neighbours, and to about 0.03 electron. In our tests such counts followed large changes of a gradient, but not always those of about 10%.", "At Mg1, Mg2, Mg3, Mg4, Mg5, Mg6, Mg7, Mg8, In1 and In2, a coarser mesh of k-points may change the gradient by up to a quarter, or by 0.04 × 10²¹ V/m² where it is small.", "Where the asymmetry is near 1, Vzz's sign and axis say little."]}, "run_times": {"this_property": ["r²SCAN single point with electric field gradients, 2 runs (14 atoms): 41 s (324 k-points) and 80 s (693 k-points) on 16 vCPUs (AMD EPYC).", "r²SCAN single point (14 atoms, 324 k-points): 53 s on 16 vCPUs (AMD EPYC).", "Together these used 46 vCPU-minutes."]}}